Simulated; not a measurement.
{"material": "amorphous Zr₂Al₂O₇", "defect": "interstitial F", "method": "These results are calculated by density functional theory, in the hybrid HSE06 unless a key names another functional. The film is modelled by 6 periodic cells, with no surface, which were chosen from 8 for a low energy and a wide gap. First the learned potential PET-MAD-S 1.6 quenched them from the melt at about 60 K/ps, with springs to keep hot anions from pairing. r²SCAN then aged each by keeping whichever of over 100 local disturbances lowered it, and r²SCAN+rVV10 relaxed it to zero stress. Plain r²SCAN then relaxed its atoms once more. Each site is a random hollow of a cell. The film only relaxes about the defect, and isn't melted or annealed with it, so an impurity that was there during growth may be bonded otherwise. The search can move the defect by a bond or more, and to another place at each charge. Our plane-wave PAW DFT code relaxed each charge at fixed volume and spin, first in r²SCAN (500 eV) from distorted starts and from the neighbouring charges' structures, and then in HSE06 (450 eV) from the best of those, at Γ. Spin–orbit coupling and zero-point motion are left out. Charged cells have Kumagai and Oba's correction, and vertical levels that of Gake et al., both in our own code, with the film's dielectric constants from perturbation theory in r²SCAN, at Γ in one to three of its cells.", "known_error": "In our tests, mostly on vacancies, H and main-group guests in oxides and nitrides, a site's thermodynamic level in HSE06 moved by 0.05 eV in VASP at the same structures (root mean square), by 0.2 in a cell four times as large, and by 0.2 with 60% more starts, which moved a mean of six sites by 0.1. Most hardly moved, and a few by 1 eV or more. Those starts moved HSE06's vertical levels by 0.4 eV, and formation energies in both HSE06 and r²SCAN by 0.2, apart from two sites in Si₃N₄. Where we compared them, HSE06's gaps of such cells lay from about 1.5 eV under measured ones (SiO₂ and AlN) to about 1 over (Nb₂O₅), so whether a level near an edge is in a real film's gap isn't settled.", "check_against_measurements": "In HSE06, eleven vertical levels in amorphous oxides were 0.9 eV from measured absorption, photoemission and detrapping energies (root mean square), which misses our bar of 0.6, though an absorption also has the attraction that these leave out. The error in a change was 1.2 eV, against 2.1 for predicting none. HSE06's thermodynamic levels in two silicate glasses failed against redox potentials in melts: under 80% of pairs were in order, and changes were worse than predicting none. A melt compensates each charge and these cells don't, and the errors follow the defect's charge, by about 1 eV for each unit.", "definitions": "A level is the Fermi level at which two relaxed charges are equal in energy, whatever barrier lies between them. A vertical level keeps the atoms of its first charge, and has no attraction between electron and hole. Each method's edges are its own highest filled and lowest empty levels of the same cell with nothing added. They can be tail states, and they and the film's own traps can lie on the miscoordinated atoms that a fast quench leaves. U is the level at which a charge gains an electron less that at which it loses one. It is given only at sites where every carrier is on or beside the defect, so its mean needn't be the difference of the mean levels. A carrier counts as spread if under about half of it lies in a sphere of 15 atoms' volume. So small a cell can't hold a shallow, hydrogen-like state. A state with no unpaired electron is spin-restricted. Each method has its own state of each charge, which is the lowest that it found, except that one with a spread carrier has to be 0.7 eV lower to count, and one with a carrier trapped elsewhere 0.5 eV. Charges that weren't tried can be lower, as the film itself can trap further carriers. A bond is any contact within 0.45 Å of the covalent radii's sum that no third atom bridges at over 80°. Formation energies have the Fermi level at the method's own valence edge, and exchange atoms with F₂ molecules. They leave out what the glass itself gained, where undoing the defect shows a gain. An atom's spin or share is that in its Voronoi cell.", "charges_tried": ["0", "−1"], "site": "4 of 6", "place_angstrom": [0.9, 2.97, 4.73], "the_host_cells_atoms_by_number_of_bonds_in_r2scan": {"Al": {"4": 10, "5": 8, "6": 2}, "O": {"2": 2, "3": 54, "4": 13, "5": 1}, "Zr": {"5": 1, "6": 8, "7": 10, "8": 1}}, "structure_before_relaxing_made_from_the_r2scan_host": {"lattice_angstrom": [[10.825, 0.363, -0.146], [0.36, 10.8, 0.11], [-0.147, 0.114, 10.931]], "positions_angstrom": {"Al1": [8.62, 1.6, 8.9], "Al2": [7.58, 10.21, 0.3], "Al3": [9.9, 3.07, 6.56], "Al4": [7.28, 7.01, 9.49], "Al5": [2.55, 7.29, 1.94], "Al6": [4.23, 2.61, 1.33], "Al7": [7.4, 5.77, 1.21], "Al8": [0.47, 0.32, 7.69], "Al9": [0.63, 0.97, 4.49], "Al10": [3.41, 1.1, 4.15], "Al11": [5.43, 6.5, 3.53], "Al12": [4.3, 4.5, 7.26], "Al13": [2.96, 9.18, 3.81], "Al14": [6.0, 3.12, 3.83], "Al15": [-0.04, 1.85, 0.77], "Al16": [7.26, 8.46, 2.86], "Al17": [5.66, 9.37, 5.38], "Al18": [8.4, 4.58, 8.65], "Al19": [2.14, 2.72, 6.81], "Al20": [8.94, 8.15, 7.1], "O21": [10.21, 2.54, 4.97], "O22": [6.53, 9.32, 1.5], "O23": [3.67, 8.76, 9.24], "O24": [0.43, 10.71, 1.55], "O25": [4.21, 10.71, 0.08], "O26": [4.81, 0.51, 8.17], "O27": [4.79, 2.16, 4.75], "O28": [2.15, 1.82, 5.27], "O29": [8.53, 4.0, 7.0], "O30": [3.69, 6.69, 3.3], "O31": [4.61, 6.11, 6.29], "O32": [0.76, 6.1, 5.64], "O33": [2.18, 10.78, 3.63], "O34": [6.29, 4.76, 0.22], "O35": [-0.23, 4.74, 3.29], "O36": [3.4, 4.2, 1.33], "O37": [8.05, 9.9, 3.7], "O38": [4.32, 10.17, 4.61], "O39": [8.63, 4.89, 4.64], "O40": [10.26, 11.22, 3.91], "O41": [4.17, 5.38, 8.77], "O42": [3.5, 7.03, 0.4], "O43": [6.34, 9.62, 10.0], "O44": [1.32, 6.0, 1.52], "O45": [7.97, 8.26, 8.53], "O46": [9.11, 2.29, 1.45], "O47": [7.23, 1.41, 7.67], "O48": [8.36, 7.0, 5.92], "O49": [5.66, 8.69, 7.03], "O50": [9.15, 9.68, 1.04], "O51": [2.59, 8.17, 5.22], "O52": [3.8, 2.76, 7.63], "O53": [1.46, 5.86, 9.66], "O54": [1.82, 1.6, 0.18], "O55": [6.36, 6.85, 2.08], "O56": [3.65, 8.99, 2.11], "O57": [10.57, 7.65, 7.48], "O58": [10.7, 8.15, 10.39], "O59": [1.82, 1.35, 8.07], "O60": [0.53, 3.49, 7.22], "O61": [8.59, 10.71, 9.57], "O62": [8.31, 6.47, 10.85], "O63": [1.35, 8.34, 2.83], "O64": [5.57, 7.18, 9.95], "O65": [4.28, 2.88, 10.47], "O66": [8.04, 4.44, 2.07], "O67": [5.87, 3.84, 6.74], "O68": [10.41, 8.63, 4.76], "O69": [6.79, 1.08, 0.3], "O70": [8.05, 3.19, 9.64], "O71": [8.78, 9.86, 6.69], "O72": [3.44, 1.49, 2.39], "O73": [2.33, 7.25, 7.62], "O74": [7.53, 2.31, 4.31], "O75": [1.0, 10.54, 6.13], "O76": [5.95, 4.93, 4.22], "O77": [0.12, 3.72, 0.63], "O78": [2.59, 4.58, 6.71], "O79": [10.08, 1.5, 10.01], "O80": [9.78, 1.59, 7.48], "O81": [2.48, 4.45, 4.0], "O82": [8.9, 7.62, 2.83], "O83": [6.11, 8.03, 4.27], "O84": [0.55, 2.24, 2.78], "O85": [1.88, 9.37, 0.04], "O86": [9.94, 5.39, 8.88], "O87": [7.17, 5.76, 8.25], "O88": [0.75, 9.53, 8.53], "O89": [5.77, 2.88, 2.13], "O90": [6.55, 10.82, 5.9], "Zr91": [4.49, 7.41, 8.03], "Zr92": [0.79, 5.48, 7.75], "Zr93": [1.76, 7.99, 9.61], "Zr94": [8.18, 0.37, 4.97], "Zr95": [7.35, 2.85, 0.66], "Zr96": [2.52, 10.81, 1.46], "Zr97": [4.41, 5.19, -0.19], "Zr98": [9.41, 3.4, 3.21], "Zr99": [10.46, 10.26, 10.58], "Zr100": [5.48, 1.82, 6.74], "Zr101": [9.79, 6.57, 4.32], "Zr102": [1.53, 4.06, 2.33], "Zr103": [7.21, 5.27, 6.0], "Zr104": [2.76, 5.99, 5.14], "Zr105": [10.26, 9.55, 2.82], "Zr106": [10.56, 6.12, 10.76], "Zr107": [4.77, 8.91, 11.19], "Zr108": [3.39, 1.39, 9.45], "Zr109": [0.95, 8.51, 6.37], "Zr110": [7.04, 10.16, 8.16], "F111": [0.9, 2.97, 4.73]}}, "gap_in_hse06_ev": 5.17, "gap_in_r2scan_ev": 4.0, "levels": [{"charges": "0/−1", "above_valence_edge_in_hse06_ev": 0.83, "below_conduction_edge_in_hse06_ev": 4.34, "above_valence_edge_in_r2scan_ev": 0.21, "notes_on_hse06": ["Here the spin changes on the atoms beside the F, and hardly on the F itself."]}], "vertical_levels": [{"from_charge": "0", "to_charge": "−1", "above_valence_edge_in_hse06_ev": 3.61, "below_conduction_edge_in_hse06_ev": 1.57}], "states_in_hse06": [{"charge": "0", "unpaired_electrons": 1, "carriers": "on or beside the defect", "lowest_of_the_charges_tried_at_fermi_levels": "below 0.83 eV", "formation_energy_in_hse06_ev": -0.73, "formation_energy_in_r2scan_ev": -1.19, "bonds_of_the_added_F": "Zr at 2.19, Zr at 2.20, Zr at 2.26 Å", "atoms_with_most_spin": [{"atom": "O35", "spin": 0.66, "from_the_added_atom_angstrom": 2.4, "bonds": "Al at 1.94, Zr at 2.17, Zr at 2.54 Å"}, {"atom": "O82", "spin": 0.31, "from_the_added_atom_angstrom": 3.8, "bonds": "Al at 1.80, Zr at 2.11, Zr at 2.17 Å"}], "unpaired_electrons_tried_in_either_method": [1], "starts": {"HSE06": 2, "r²SCAN": 17}, "largest_force_ev_per_angstrom": 0.018, "relaxed_positions_of_atoms_that_moved_over_0.15_angstrom": {"Al7": [7.69, 5.79, 1.34], "Al10": [3.51, 1.22, 4.23], "Al13": [3.17, 9.23, 3.88], "Al16": [7.03, 8.52, 2.92], "Al17": [5.86, 9.5, 5.27], "O30": [3.7, 6.54, 3.22], "O33": [2.05, 10.59, 3.63], "O35": [-1.44, 6.02, 2.22], "O37": [7.32, 9.97, 4.06], "O40": [10.06, 11.17, 3.91], "O44": [1.42, 5.76, 1.52], "O54": [1.75, 1.77, 0.49], "O55": [6.51, 6.82, 2.16], "O62": [8.3, 6.32, 10.68], "O63": [1.16, 8.09, 2.61], "O66": [7.97, 4.27, 2.16], "O77": [-0.02, 3.71, 0.8], "O81": [2.47, 4.33, 3.9], "O82": [8.77, 8.1, 3.07], "O83": [5.87, 7.98, 4.25], "O84": [0.46, 2.12, 2.88], "O90": [6.5, 10.96, 6.13], "Zr98": [9.34, 3.21, 3.28], "Zr100": [5.53, 1.93, 6.85], "Zr102": [1.66, 3.81, 2.17], "Zr104": [2.71, 5.89, 5.02], "F111": [-0.05, 4.5, 3.48]}}, {"charge": "−1", "unpaired_electrons": 0, "lowest_of_the_charges_tried_at_fermi_levels": "above 0.83 eV", "formation_energy_in_hse06_ev": 0.1, "formation_energy_in_r2scan_ev": -0.98, "correction_included_in_hse06_ev": 0.06, "bonds_of_the_added_F": "Al at 2.00, Zr at 2.11, Zr at 2.23 Å", "unpaired_electrons_tried_in_either_method": [0], "starts": {"HSE06": 1, "r²SCAN": 11}, "largest_force_ev_per_angstrom": 0.047, "relaxed_positions_of_atoms_that_moved_over_0.15_angstrom": {"Al3": [10.01, 3.24, 6.6], "O29": [8.43, 3.87, 7.01], "O32": [0.97, 6.35, 5.53], "O39": [8.45, 4.94, 4.5], "O51": [2.74, 8.23, 5.25], "O59": [1.94, 1.17, 8.05], "O60": [0.7, 3.34, 7.54], "F111": [-0.6, 4.79, 6.24]}}]}